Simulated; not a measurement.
{"material": "amorphous SiO₂/largely crystalline HfO₂ with an oxide layer of 50% Sc and 50% Zr", "family": "dipole layers between amorphous silica and largely crystalline hafnia", "design": {"dopant": "Sc", "codopant": "Zr", "share": 50}, "added_cations_1e14_per_cm2": {"Sc": 3.63, "Zr": 3.63}, "method": "Learned potentials made this structure. NEP89 quenched the two films, and PET-MAD relaxed them, and then, with every mass set to 25 u, melted the middle of the stack at 5000 K, held it at 3200 K for 4.5 ps, cooled it to 1400 K in 9 ps and then to 100 K, and relaxed it. r²SCAN at 500 eV (PAW, Γ point, dipole correction) then relaxed it for up to 12 steps, towards 0.12 eV/Å. Atoms tagged 0 stayed where the potentials put them, and those tagged 2 moved as one body. The undoped stacks' and crystalline oxides' values were calculated beforehand in the DFT code, with the same PAW files. A threshold shift is the vacuum step of a blank, which is the same stack with a layer of HfO₂, less this stack's.", "check_against_measurements": "This method missed its check: for six elements, differences between mean shifts were 0.32 V off, where 0.25 was allowed and predicting no change gives 0.44. That supports a large change's direction, and not its size. The other quantities are unchecked. Measured with Sc alone, in other stacks: −0.05 V for a whole film of its oxide, with fixed charge taken out (Adachi et al., ECS Transactions 11(4), 157, 2007). No measured shift was compared for Zr.", "limits": "There is no silicon channel, gate metal or fixed charge, and the layer was put at the interface by hand. The potentials have no explicit long-range electrostatics. PET-MAD's energies favour large dipoles more than r²SCAN's do, so it probably exaggerates differences between layers. The slab's free faces can set its gap. The melt's height is fixed by an assumed volume for each oxide, which the added thickness mostly repeats.", "note": "This is one small glass. Its step scatters from glass to glass by 0.6 to 1.2 V, depending on the layer, so only the mean of many is a prediction. A state's shares are as the DFT code divides it among the atoms, and another division would give other shares.", "zero_of_the_shifts": "The blank only adds HfO₂ to HfO₂, which should shift nothing, yet its vacuum step lies 0.26 ± 0.05 V from that of the stack with no layer, for an unknown cause. So the zero of these shifts is unsure by about that much, and those from the blank were mostly more negative than the measured ones. This layer's mean shift is negative from the blank and positive from the stack with no layer, so the calculation doesn't show which way it moves a threshold.", "threshold_shift_of_all_cells_V": {"mean": -0.01, "standard_error": 0.059, "cells": 127, "mean_from_the_stack_with_no_layer": 0.251}, "r2SCAN": {"vacuum_step_hafnia_less_silica_eV": -1.185, "slab_gap_eV": 4.028, "highest_filled_state_shares": {"O": 0.94, "Si": 0.01, "Hf": 0.03, "Sc": 0.02, "Zr": 0.0}, "lowest_empty_state_shares": {"O": 0.32, "Si": 0.0, "Hf": 0.11, "Sc": 0.29, "Zr": 0.28}, "threshold_shift_V": -0.197, "largest_force_left_eV_per_angstrom": 0.44, "dopants": {"Sc": {"effective_coordination_number": 5.1, "oxygen_bond_angstrom": 2.094, "share_of_its_oxygens_on_Si": 0.12, "share_of_its_oxygens_on_Hf": 0.82}, "Zr": {"effective_coordination_number": 5.17, "oxygen_bond_angstrom": 2.079, "share_of_its_oxygens_on_Si": 0.29, "share_of_its_oxygens_on_Hf": 0.71}}, "Si_O_Si_bridges": 42, "oxygens_on_one_Si": 12, "O_O_bonds": 0}, "structure_from_the_learned_potentials": {"cell_angstrom": [10.5, 10.5, 29.0], "elements": "O O O O O O O O Si O Si O O O Si O Si O O Si O Si O O Si Si Si O O O Si O O O Si O Si O O O Si O O O O O O O O Si Si Si Si O Si O O O O Si O O Si O Si O Si O O O Si Si Hf O O Hf Hf O O O O Hf O O O O O Hf O Hf O O O O Hf O O Hf O Hf O Hf O O O O O O Hf O O O O Hf Hf Hf O Hf O O Hf O O O Hf O Hf O O O Hf Hf O O Hf O Hf O O O Hf O Hf O Sc O O Zr O O O Sc Zr Zr O O O O Sc Zr O O O Sc O O", "tags": "0010101011011011001010000001111001010101011010001010001011110011101010112121222212122121111211212112121222112222121121221121221221221121111212111111111111111111111111", "positions_angstrom": [[5.346, 7.885, 5.553], [6.791, 5.822, 5.954], [6.755, 9.04, 12.624], [0.037, 2.566, 6.769], [6.17, 5.174, 12.535], [3.437, 4.273, 8.188], [8.782, 4.826, 12.276], [1.665, 0.792, 5.801], [3.028, 9.553, 10.491], [6.639, 1.217, 10.269], [1.586, 2.216, 6.563], [7.31, 4.926, 10.048], [7.857, 9.461, 10.236], [2.336, 8.826, 7.3], [7.887, 0.435, 9.574], [1.838, 3.155, 10.159], [7.77, 0.373, 6.402], [4.191, 5.452, 5.93], [4.619, 7.663, 13.001], [1.474, 7.513, 7.776], [5.358, 1.83, 12.38], [8.383, 5.905, 6.223], [7.542, 0.557, 7.998], [5.347, 9.317, 7.75], [9.937, 8.491, 6.013], [5.214, 8.133, 8.864], [2.143, 9.734, 5.939], [0.63, 3.935, 12.21], [4.224, 10.495, 11.024], [3.727, 8.542, 9.462], [0.11, 10.428, 10.71], [5.153, 6.782, 7.949], [8.458, 3.424, 8.089], [0.014, 0.39, 12.243], [2.932, 2.97, 9.003], [1.525, 9.337, 14.153], [5.375, 6.476, 6.352], [7.946, 7.025, 11.524], [8.534, 5.994, 7.849], [2.28, 8.402, 11.554], [9.028, 3.075, 6.591], [10.347, 0.438, 15.547], [9.881, 4.889, 9.89], [8.937, 9.77, 6.103], [0.471, 6.458, 11.724], [9.098, 7.178, 5.477], [3.725, 9.862, 5.498], [1.899, 6.135, 6.996], [9.496, 0.772, 9.83], [8.52, 4.809, 8.959], [7.168, 8.384, 11.193], [2.922, 4.879, 6.757], [5.168, 9.394, 6.121], [10.449, 7.977, 7.468], [7.781, 2.774, 16.306], [0.84, 8.941, 5.234], [6.004, 7.855, 10.199], [1.693, 10.448, 10.131], [10.324, 8.809, 10.655], [2.064, 3.299, 11.779], [6.382, 10.398, 5.688], [2.355, 1.893, 7.95], [0.943, 7.669, 10.785], [4.257, 2.319, 9.794], [5.774, 8.479, 13.822], [8.192, 1.866, 5.894], [5.109, 1.396, 10.836], [2.261, 3.598, 5.966], [1.479, 7.169, 9.355], [8.988, 4.465, 5.739], [10.19, 5.014, 11.498], [7.428, 5.464, 11.61], [3.955, 2.502, 23.34], [2.707, 5.887, 14.117], [2.666, 4.256, 23.71], [2.809, 7.773, 13.694], [1.29, 4.254, 22.241], [0.167, 9.505, 21.944], [7.947, 5.998, 21.75], [7.942, 9.499, 21.749], [5.084, 9.86, 14.452], [3.952, 9.502, 23.341], [1.628, 4.117, 16.062], [5.42, 6.003, 21.943], [5.106, 7.752, 23.762], [6.674, 3.978, 19.784], [2.693, 9.503, 21.758], [3.245, 2.905, 16.357], [4.573, 5.777, 18.976], [0.139, 4.145, 17.575], [6.596, 6.419, 17.577], [7.911, 7.751, 23.702], [6.806, 0.834, 20.059], [1.499, 0.714, 20.104], [1.289, 7.755, 22.242], [6.667, 8.025, 20.154], [2.661, 0.753, 23.712], [2.79, 9.584, 19.542], [1.506, 5.752, 18.152], [3.957, 6.002, 23.338], [9.861, 9.173, 17.456], [6.541, 4.254, 22.235], [4.339, 9.436, 17.957], [10.352, 7.755, 23.766], [5.108, 4.253, 23.763], [2.663, 7.756, 23.714], [4.22, 2.911, 18.301], [2.024, 4.209, 20.143], [9.2, 9.502, 23.333], [2.697, 6.006, 21.757], [0.17, 2.505, 21.944], [5.416, 9.505, 21.945], [4.047, 0.731, 19.701], [9.202, 2.504, 23.334], [5.554, 0.684, 18.323], [0.042, 7.362, 18.21], [5.103, 0.754, 23.765], [2.681, 2.344, 19.648], [7.91, 0.755, 23.698], [10.35, 0.754, 23.762], [7.743, 6.35, 15.92], [6.815, 9.553, 18.094], [7.913, 4.256, 23.711], [9.441, 5.803, 17.299], [6.533, 0.754, 22.233], [7.944, 2.512, 21.75], [8.188, 9.466, 19.599], [0.173, 6.006, 21.949], [10.355, 4.252, 23.764], [9.226, 0.751, 19.033], [1.287, 0.754, 22.24], [9.202, 6.002, 23.336], [7.016, 2.318, 17.738], [9.243, 7.854, 19.597], [6.536, 7.754, 22.232], [1.432, 7.789, 19.84], [2.761, 6.112, 19.727], [4.18, 4.802, 16.553], [4.79, 1.11, 16.459], [2.695, 2.5, 21.758], [5.714, 4.48, 17.995], [5.418, 2.505, 21.945], [8.118, 2.532, 19.664], [9.718, 3.567, 19.228], [4.424, 4.802, 13.39], [2.525, 1.173, 15.37], [2.2, 1.964, 12.674], [5.521, 7.809, 18.649], [1.521, 2.347, 17.908], [1.016, 7.45, 16.337], [9.04, 7.463, 15.038], [2.518, 6.019, 16.152], [0.173, 0.627, 17.56], [1.092, 0.801, 13.906], [1.892, 10.014, 17.704], [9.379, 2.787, 16.6], [3.327, 4.267, 11.962], [7.257, 1.88, 15.077], [10.369, 8.767, 15.469], [5.458, 1.43, 14.327], [4.396, 3.105, 14.619], [6.386, 7.457, 14.914], [7.189, 4.312, 16.175], [3.422, 9.918, 16.153], [3.449, 7.965, 15.578], [3.897, 7.907, 19.902]]}, "structure_after_r2SCAN": {"cell_angstrom": [10.5, 10.5, 29.0], "elements": "O O O O O O O O Si O Si O O O Si O Si O O Si O Si O O Si Si Si O O O Si O O O Si O Si O O O Si O O O O O O O O Si Si Si Si O Si O O O O Si O O Si O Si O Si O O O Si Si Hf O O Hf Hf O O O O Hf O O O O O Hf O Hf O O O O Hf O O Hf O Hf O Hf O O O O O O Hf O O O O Hf Hf Hf O Hf O O Hf O O O Hf O Hf O O O Hf Hf O O Hf O Hf O O O Hf O Hf O Sc O O Zr O O O Sc Zr Zr O O O O Sc Zr O O O Sc O O", "tags": "0010101011011011001010000001111001010101011010001010001011110011101010112121222212122121111211212112121222112222121121221121221221221121111212111111111111111111111111", "positions_angstrom": [[5.346, 7.885, 5.553], [6.791, 5.822, 5.954], [6.988, 9.339, 12.372], [0.037, 2.566, 6.769], [6.153, 5.362, 12.536], [3.437, 4.273, 8.188], [8.763, 4.834, 12.269], [1.665, 0.792, 5.801], [3.029, 9.619, 10.424], [6.637, 1.024, 10.256], [1.586, 2.216, 6.563], [7.31, 4.952, 10.047], [7.971, 9.297, 9.937], [2.336, 8.826, 7.3], [7.919, 0.351, 9.527], [1.919, 3.371, 10.159], [7.77, 0.373, 6.402], [4.191, 5.452, 5.93], [4.915, 7.971, 13.083], [1.474, 7.513, 7.776], [5.42, 2.187, 12.112], [8.383, 5.905, 6.223], [7.542, 0.557, 7.998], [5.347, 9.317, 7.75], [9.937, 8.491, 6.013], [5.214, 8.133, 8.864], [2.143, 9.734, 5.939], [0.636, 3.913, 12.245], [4.18, 10.565, 11.057], [3.74, 8.582, 9.449], [0.155, 10.454, 10.639], [5.153, 6.782, 7.949], [8.458, 3.424, 8.089], [0.116, 0.549, 12.118], [2.932, 2.97, 9.003], [1.865, 10.227, 14.105], [5.375, 6.476, 6.352], [7.986, 7.06, 11.496], [8.534, 5.994, 7.849], [2.313, 8.522, 11.548], [9.028, 3.075, 6.591], [10.033, 1.139, 14.94], [9.878, 4.84, 9.896], [8.937, 9.77, 6.103], [0.468, 6.437, 11.674], [9.098, 7.178, 5.477], [3.725, 9.862, 5.498], [1.899, 6.135, 6.996], [9.498, 0.753, 9.794], [8.52, 4.809, 8.959], [7.261, 8.413, 11.065], [2.922, 4.879, 6.757], [5.168, 9.394, 6.121], [10.449, 7.977, 7.468], [7.704, 3.606, 15.958], [0.84, 8.941, 5.234], [5.985, 7.888, 10.22], [1.697, 10.475, 9.99], [10.376, 8.842, 10.748], [2.214, 3.67, 11.735], [6.382, 10.398, 5.688], [2.355, 1.893, 7.95], [0.993, 7.683, 10.827], [4.272, 2.277, 9.668], [5.986, 9.088, 13.643], [8.192, 1.866, 5.894], [5.125, 1.413, 10.741], [2.261, 3.598, 5.966], [1.502, 7.228, 9.368], [8.988, 4.465, 5.739], [10.176, 5.009, 11.502], [7.423, 5.515, 11.603], [3.773, 3.42, 22.972], [2.655, 6.804, 13.982], [2.484, 5.173, 23.342], [3.132, 8.614, 13.668], [1.107, 5.172, 21.872], [-0.015, 10.422, 21.575], [7.765, 6.915, 21.381], [7.759, 10.417, 21.381], [5.095, 10.439, 13.94], [3.77, 10.42, 22.972], [1.603, 5.01, 15.919], [5.238, 6.921, 21.574], [4.924, 8.67, 23.393], [6.42, 4.87, 19.364], [2.511, 10.42, 21.389], [3.112, 3.676, 15.966], [4.127, 6.722, 18.102], [0.092, 5.017, 17.435], [6.505, 7.201, 17.314], [7.729, 8.669, 23.333], [6.599, 1.739, 19.686], [1.354, 1.603, 19.813], [1.106, 8.673, 21.874], [6.486, 8.909, 19.727], [2.478, 1.67, 23.344], [2.616, 10.47, 19.271], [1.327, 6.725, 17.844], [3.775, 6.92, 22.97], [9.608, 9.953, 16.74], [6.358, 5.171, 21.867], [4.062, 10.356, 17.714], [10.17, 8.673, 23.397], [4.926, 5.17, 23.394], [2.481, 8.673, 23.345], [3.993, 3.793, 17.856], [1.793, 5.121, 19.728], [9.018, 10.42, 22.965], [2.515, 6.924, 21.388], [-0.012, 3.422, 21.576], [5.234, 10.422, 21.577], [3.856, 1.678, 19.355], [9.02, 3.421, 22.965], [5.305, 1.582, 17.949], [-0.008, 8.424, 17.809], [4.921, 1.671, 23.396], [2.453, 3.23, 19.286], [7.728, 1.673, 23.33], [10.168, 1.671, 23.394], [7.899, 7.124, 15.71], [6.551, 10.47, 17.692], [7.731, 5.173, 23.342], [9.392, 6.782, 17.086], [6.351, 1.672, 21.864], [7.762, 3.429, 21.382], [7.91, 10.42, 19.236], [-0.01, 6.923, 21.581], [10.172, 5.169, 23.396], [8.965, 1.633, 18.463], [1.105, 1.672, 21.872], [9.02, 6.919, 22.968], [6.786, 3.237, 17.336], [9.204, 9.014, 19.172], [6.354, 8.672, 21.864], [1.314, 8.698, 19.546], [2.608, 7.046, 19.377], [4.303, 5.512, 15.804], [4.48, 1.767, 16.049], [2.513, 3.418, 21.39], [5.573, 5.39, 17.496], [5.235, 3.422, 21.576], [7.872, 3.446, 19.27], [9.452, 4.537, 18.967], [4.364, 5.533, 13.4], [1.953, 2.039, 15.431], [2.55, 2.29, 12.504], [5.338, 8.696, 18.174], [1.169, 3.191, 17.703], [1.062, 8.388, 15.967], [9.201, 7.873, 14.488], [2.561, 6.878, 16.033], [-0.13, 1.487, 16.925], [1.045, 1.556, 13.597], [1.509, 10.752, 17.511], [9.296, 3.578, 16.335], [3.196, 4.892, 11.963], [7.162, 2.649, 14.792], [10.278, 9.426, 14.888], [5.405, 2.025, 14.054], [4.188, 3.6, 14.23], [6.658, 8.517, 14.962], [7.214, 5.172, 15.79], [2.957, 10.671, 16.006], [3.618, 8.716, 15.61], [3.805, 8.741, 19.565]]}, "run_times": ["melt and quench of 2 cells with the learned potential PET-MAD, 64 runs (166 atoms): 2,042 to 5,586 s each on 4 vCPUs (AMD EPYC, Intel Xeon).", "r²SCAN relaxation, 128 runs (166 atoms): 121 to 901 s each on 16 vCPUs (AMD EPYC, Intel Xeon).", "HSE06 single point, 4 runs (166 atoms): 577 to 1,641 s each on 16 vCPUs (AMD EPYC, Intel Xeon)."]}